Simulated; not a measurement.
{"title": "A matched pair for the selective deposition of HfO₂: HfCp(NMe₂)₃, with hexyne as the inhibitor, on W(110) and on SiO₂", "precursor": "HfCp(NMe₂)₃ [(cyclopentadienyl)tris(dimethylamido)hafnium]", "inhibitor": "hexyne [3-hexyne]", "co-reactant": "H₂O [water]", "series": ["Selective deposition: each precursor, after hexyne [3-hexyne], on two surfaces. The first is bare W(110), and the second is amorphous SiO₂ with 4.1 OH per nm²", "Selective deposition: HfCp(NMe₂)₃ [(cyclopentadienyl)tris(dimethylamido)hafnium], after each inhibitor, on two surfaces. The first is bare W(110), and the second is amorphous SiO₂ with 4.1 OH per nm²"], "method": "Plane-wave PAW DFT, on periodic slabs. Learned potentials quenched any glass and proposed the poses and paths, and r²SCAN+rVV10 refined the lowest, so it gives the structures, bond lengths and charges. The other functionals' energies are single points on those structures, with hybrids only where the slab has a gap. A lower pose or path may exist, and only a few sorts of first reaction were searched. On a layer those were up to three sorts at what is left of the surface, and one attack on the inhibitor.", "known_errors": "Such calculations failed our test of whether they predict a measured selectivity. A kinetic rule, which we fixed beforehand, turned their energies into a call of growth on one surface, on the other, or with no selectivity. It was right for 22 of 50 published cases (44%), where always saying “no selectivity” is right for 25. Of the 25 selective cases it got 6 and had 3 backwards, and it called 9 of the other 25 selective. Where all the functionals agreed it was right for 19 of 38. On 24 further cases it got 11, as does that same guess. This tests the slabs, the energies and that rule together, and says nothing of any one energy's accuracy. The simpler comparisons of rates that are given here weren't tested themselves, and neither they nor the methods' agreement should be read as a forecast of whether or where a film grows. Each surface is one small, ideal patch, which is taken to stay as it is. A rate is that of the most reactive site that was found, however scarce, so a face with few such sites can seem as reactive as one with many. Steps, grain boundaries, dirt, later reactions, the precursor's decomposition in the gas and the growth of nuclei are left out, so a ratio of first steps' rates isn't a film's selectivity. This method's transition states missed our check against measurements: r²SCAN+rVV10 put 18 of 19, mostly of small molecules on silicon and metals, lower against the gas than experiments do, and was off by 0.38 eV on average (76% of their mean size, or 3.7 decades in a rate at 250 °C), and rev-vdW-DF2 by 0.30 eV (59%). A second check judged r²SCAN+rVV10's mean errors by pass marks that we fixed beforehand. Its measurements are mostly of small molecules, and its desorptions mostly of weakly bound ones, near 200 K. The 55 free-energy barriers to desorption from metals were 22% off, mostly too high, which passes, but is no better than guessing one value for all (rev-vdW-DF2 was 30% off, mostly too low, and misses). Without Au and Ag r²SCAN+rVV10's error is 32%, which would miss. The 31 on bare oxides and graphite were 18% off, which passes (rev-vdW-DF2 was 29% off, and misses). The 20 prefactors of desorption were 1.5 decades off, mostly too high, which only just passes, but is no better than guessing one value for all. The 16 free-energy barriers to a first reaction on metals were 26% off, mostly too low, which misses (rev-vdW-DF2 was 26% off, mostly too low, and misses). The 14 free-energy barriers to a layer's decomposition on metals were 51% off, mostly too high, which misses, and is no better than guessing one value for all (rev-vdW-DF2 was 50% off, and misses). The worst was four times too high, in a perfect layer that left its fragments no free site, and 3 more layers gave no value. The 10 chances that a precursor reacts at a collision were 4.2 decades off, too high in 8, which misses, and is no better than guessing one value for all (rev-vdW-DF2 was 4.0 decades off, too high in 8, and misses). About half of those references are our estimates from the dose that saturates a face, whereas the calculation is for its best site. The 12 chances that H₂ or CH₄ reacts at a collision with a metal were 1.6 decades off, too high in 12, which passes (rev-vdW-DF2 was 1.0 decades off, too high in 10, and passes). The 43 full layers' densities were 27% off, which misses. On metals the outcome was right for 42 of 43 molecules that react on heating, and 18 of 27 that leave whole, which misses. Another 5 of its slowest cases hadn't ended. No rate was checked for a precursor of Mo, Ru or Hf, on a native oxide, or for any precursor on a layer. The SiO₂ slab isn't in its lowest form. The values here count from the slab as it was prepared, unless they say otherwise.", "definitions": "Energies are electronic ones, in eV, with no zero-point term. A binding energy, a top and a reaction energy count from the surface and the molecule apart, and are negative where they lie lower. A reaction's top is its highest saddle, or what stands in for one, and its products may lie higher still. Its barrier is that top above the whole molecule's bound state, as it's given. No barrier was searched between that state and the gas or a path's start, so the desorption barrier is taken as the binding's size. A reaction's values are those of the site where its path was followed, and its product may lie lower at another. A table of the fastest reaction's rates takes each method's own fastest at each temperature. But on a layer each reaction's way in from the gas was followed too, and gives the top where it's the harder step. A layer's loss counts from the intact layer, with any co-reactant apart. It's that of one of the better-held molecules, so a weaker one may go sooner, and the last ones later. A method that has no value for it is given r²SCAN+rVV10's in the fates. Those and the uptakes are a freshly dosed layer's, before any co-reactant. A star marks what is bound to the surface, and ·H a molecule or ligand that has taken up a hydrogen.", "rates": {"about": "Rates are by transition-state theory, from each named method's energies on r²SCAN+rVV10's structures, with a value for each temperature. The spread is the range of the methods' logarithms. rev-vdW-DF2 and optB88-vdW are close kin, so their agreement shows little. Gases are ideal, with their translation, rigid rotation, symmetry number and spin. Calculated vibrations are r²SCAN+rVV10's harmonic ones, of the whole molecule and of the surface's light atoms that it engages. A small imaginary one counts as real, and any under 50 cm⁻¹ is raised to that. Estimated vibrations come from a rule of ours, which turns a gas's rigid motions into soft vibrations and is fitted to calculated ones, so their prefactors are only typical ones. On 919 calculated states, most of them outside that fit, it misses the free energy's thermal part by 12% on average (about 13-fold in a rate at 280 °C), and by far more with bulky ligands, so it's shifted to match a like calculated state where there is one. For a bulky precursor that is bonded or reacting on an insulator's layer, that shift instead comes from fits of ours to how tightly its structure is held, made on about 4,000 calculated states. With each face left out in turn, they miss those states' thermal part by 5% on average (about threefold in a rate at 250 °C). They're less sure in the most crowded states, and at a top that is no saddle. On a conductor's layer the same fits are used, and are less sure, since they were made on insulators. They're corrected there by half of their mean miss on the clean face, for that precursor or else for others. Every site is taken to cover 0.2 nm², to match the calculated one, to ignore its neighbours and to trap each molecule that strikes it while it's empty. Desorption follows from that by detailed balance. “At once” marks a constant over kT/h, about 10¹³ s⁻¹, where this theory fails and no spread is given. A reaction's rate is how fast an unreacted site is converted for good, if that were its only reaction. A product can fall back until its by-product leaves, or until a further step uses it up, which is assumed to take a second. Only the time that a site spends unreacted is counted, so a rate can exceed that step's. A layer's group that leaves as a molecule counts as lost only once it's in the gas. An H atom that splits off an arriving molecule on a metal is assumed not to return. The rate includes the wait for a molecule, so it can't exceed the collisions, and methods that all reach that limit may still differ on the barrier. Tunnelling, other conformers and a weakly bound molecule's free gliding are left out, so the spread isn't the whole error. These are single steps on an ideal face, and not rates of growth.", "celsius": [150, 250, 350], "pressures_Pa": {"precursor": 10, "inhibitor": 100, "co-reactant": 100}}, "surfaces": {"W(110)": {"is": "bare W(110)", "work_function_eV": {"r²SCAN+rVV10": 4.99}}, "SiO₂": {"is": "amorphous SiO₂ with 4.1 OH per nm²", "note": "This is one patch of 1.5 nm² of one glass, whose sites differ from each other and from other patches'. It has strained small rings, and hollows about 5 Å deep.", "slab's_band_edges_from_the_vacuum_eV": {"r²SCAN+rVV10": {"highest_filled": -8.15, "lowest_empty": -1.93}, "HSE06-D3(BJ)": {"highest_filled": -9.09, "lowest_empty": -1.75}}}}, "precursor_on_the_clean_surfaces": {"W(110)": {"cell": "1.13 nm², 64 atoms before the gas, 3×3 k-points and 510 eV", "doubts": ["Some of these results are doubtful; see the notes after them."], "whole_molecule": {"shortest_distances_Å": {"its Hf to the face's W": 2.91, "its C to the face's W": 2.22, "its N to the face's W": 2.3}, "its_most_stretched_bond": "Hf–C, by 90%", "bader_charge_of_the_bound_molecule_e": -1.34, "binding_energy_eV": {"r²SCAN+rVV10": -4.46, "rev-vdW-DF2": -3.85, "optB88-vdW": -3.6, "spread": "0.86 eV (19%)"}, "vibrations": "calculated", "desorption": {"log10_prefactor_per_second_at_250_C": 22.3, "log10_rate_constant_per_second": {"r²SCAN+rVV10": [-31.5, -21.2, -14.2], "rev-vdW-DF2": [-24.2, -15.3, -9.3], "optB88-vdW": [-21.2, -12.9, -7.2], "spread": [10.3, 8.3, 7.0]}}}, "fastest_reaction_by_r²SCAN+rVV10_at_250_C": {"equation": "HfCp(NMe₂)₃ → C₁₁H₂₂HfN₃* + H*, by C–H scission", "doubts": ["Its top is the highest structure on the lowest way through all that DFT's search calculated, and may be no true saddle.", "Some of these results are doubtful; see the notes after them."], "sort": "scission of one of its C–H bonds", "lengths_at_its_top_Å": {"C–H, parting": 1.48}, "bader_charge_of_the_gas's_atoms_at_its_end_e": -2.16, "barrier_eV": {"r²SCAN+rVV10": 0.51, "rev-vdW-DF2": 0.52, "optB88-vdW": 0.62, "spread": "0.11 eV (22%)"}, "vibrations": "calculated", "log10_prefactor_per_second_at_250_C": 12.9, "notes_on_the_results": {"doubts": ["An approximate top stands in for its transition state, so its rate is rough.", "On its path the molecule comes near its periodic image, so the values include that contact."]}}, "log10_rate_of_the_fastest_reaction_per_site_per_second": {"r²SCAN+rVV10": [4.1, 4.1, 4.0], "rev-vdW-DF2": [4.1, 4.1, 4.0], "optB88-vdW": [4.1, 4.1, 4.0], "spread": [0.0, 0.0, 0.0]}, "other_reactions": [{"equation": "HfCp(NMe₂)₃ → Hf(C₅H₅)(NMe₂)₂* + NMe₂*", "doubts": ["Some of these results are doubtful; see the notes after them."], "notes_on_the_results": {"doubts": ["On its path the molecule comes near its periodic image, so the values include that contact.", "Its reaction energy is that of a lower form of the product, to which no way was calculated."]}}, {"equation": "HfCp(NMe₂)₃ → Hf(NMe₂)₃* + C₅H₅*", "no_result": "DFT followed it, but its top, its product or its rate was unsound, so its values are left out. As calculated it wasn't clearly faster than those that are given, though it might be."}], "notes_on_the_results": {"doubts": ["The bound molecule comes within 2.2 Å of its periodic image, so its energy includes that contact.", "The bound molecule has a bond far longer than in the gas (Hf–C, by 90%), so it's only loosely called whole. Its binding, and the barriers that count from it, are those of a molecule that has already opened or partly come apart."]}}, "SiO₂": {"cell": "1.45 nm², 101 atoms before the gas, 1×1 k-points and 540 eV", "doubts": ["Some of these results are doubtful; see the notes after them."], "whole_molecule": {"shortest_distances_Å": {"its N to the face's H": 1.6}, "its_most_stretched_bond": "Hf–N, by 5%", "bader_charge_of_the_bound_molecule_e": 0.15, "binding_energy_eV": {"r²SCAN+rVV10": -1.3, "rev-vdW-DF2": -1.15, "optB88-vdW": -1.51, "HSE06-D3(BJ)": -1.37, "ωB97M-V": -1.32, "spread": "0.36 eV (28%)"}, "vibrations": "calculated", "desorption": {"log10_prefactor_per_second_at_250_C": 20.6, "log10_rate_constant_per_second": {"r²SCAN+rVV10": [6.2, 9.0, 10.9], "rev-vdW-DF2": [8.0, 10.4, 12.0], "optB88-vdW": [3.7, 6.9, 9.1], "HSE06-D3(BJ)": [5.4, 8.3, 10.3], "ωB97M-V": [6.0, 8.8, 10.7], "spread": [4.3, 3.5, 2.9]}}}, "fastest_reaction_by_r²SCAN+rVV10_at_250_C": {"equation": "O–H* + HfCp(NMe₂)₃ → O–Hf(C₅H₅)(NMe₂)₂* + HNMe₂", "sort": "exchange of its NMe₂ with the face's O–H", "lengths_at_its_top_Å": {"O–H, parting": 1.85, "H–N, forming": 1.02, "Hf–O, forming": 2.92}, "barrier_eV": "Its top lies below the bound state that is given.", "reaction_energy_with_the_by_product_in_the_gas_eV": {"r²SCAN+rVV10": -1.74, "rev-vdW-DF2": -1.66, "optB88-vdW": -1.95, "HSE06-D3(BJ)": -1.9, "ωB97M-V": -1.85, "spread": "0.29 eV (17%)"}, "desorption_barrier_of_the_by_product_eV": {"r²SCAN+rVV10": 0.58, "rev-vdW-DF2": 0.46, "optB88-vdW": 0.57, "HSE06-D3(BJ)": 0.44, "ωB97M-V": 0.62, "spread": "0.18 eV (31%)"}, "vibrations": "calculated"}, "log10_rate_of_the_fastest_reaction_per_site_per_second": {"r²SCAN+rVV10": [4.1, 4.1, 4.0], "rev-vdW-DF2": [4.1, 4.1, 4.0], "optB88-vdW": [4.1, 4.1, 4.0], "HSE06-D3(BJ)": [4.1, 4.1, 4.0], "ωB97M-V": [4.1, 4.1, 4.0], "spread": [0.0, 0.0, 0.0]}, "other_reactions": [{"equation": "O–H* + HfCp(NMe₂)₃ → O–Hf(NMe₂)₃* + CpH", "doubts": ["Some of these results are doubtful; see the notes after them."], "r²SCAN+rVV10": {"reaction_energy_with_the_by_product_in_the_gas_eV": -0.67}, "notes_on_the_results": {"doubts": ["Another proposed path, which might be lower, came to nothing in DFT."]}}], "notes_on_the_results": {"doubts": ["One of its paths starts from a minimum at about -1.8 eV in r²SCAN+rVV10, which lies below the bound molecule but wasn't counted as whole. A molecule that settles there is held more firmly, and may face higher barriers, than is given."]}}}, "inhibitor_on_the_clean_surfaces": {"W(110)": {"cell": "1.13 nm², 64 atoms before the gas, 3×3 k-points and 510 eV", "whole_molecule": {"shortest_distances_Å": {"its C to the face's W": 2.14}, "its_most_stretched_bond": "C–C, by 18%", "bader_charge_of_the_bound_molecule_e": -1.23, "binding_energy_eV": {"r²SCAN+rVV10": -5.03, "rev-vdW-DF2": -4.49, "optB88-vdW": -4.3, "spread": "0.73 eV (15%)"}, "vibrations": "calculated", "desorption": {"log10_prefactor_per_second_at_250_C": 19.1, "log10_rate_constant_per_second": {"r²SCAN+rVV10": [-40.7, -29.2, -21.5], "rev-vdW-DF2": [-34.2, -24.0, -17.1], "optB88-vdW": [-31.9, -22.2, -15.6], "spread": [8.8, 7.0, 5.9]}}}, "fastest_reaction_by_r²SCAN+rVV10_at_250_C": {"equation": "hexyne → C₆H₉* + H*, by C–H scission", "doubts": ["Some of these results are doubtful; see the notes after them."], "sort": "scission of one of its C–H bonds", "lengths_at_its_top_Å": {"C–H, parting": 1.64}, "bader_charge_of_the_gas's_atoms_at_its_end_e": -1.89, "barrier_eV": {"r²SCAN+rVV10": 0.53, "rev-vdW-DF2": 0.49, "optB88-vdW": 0.55, "spread": "0.06 eV (11%)"}, "top_eV": {"r²SCAN+rVV10": -4.5, "rev-vdW-DF2": -3.99, "optB88-vdW": -3.75, "spread": "0.75 eV (17%)"}, "reaction_energy_eV": {"r²SCAN+rVV10": -5.15, "rev-vdW-DF2": -4.57, "optB88-vdW": -4.35, "spread": "0.80 eV (16%)"}, "vibrations": "calculated", "log10_prefactor_per_second_at_250_C": 13.4, "notes_on_the_results": {"doubts": ["By r²SCAN+rVV10 at 250 °C its H could return within a second, so its rate holds only if that H is carried off.", "Its reaction energy is that of a lower form of the product, to which no way was calculated."]}}, "log10_rate_of_the_fastest_reaction_per_site_per_second": {"r²SCAN+rVV10": [5.5, 5.4, 5.4], "rev-vdW-DF2": [5.5, 5.4, 5.4], "optB88-vdW": [5.5, 5.4, 5.4], "spread": [0.0, 0.0, 0.0]}}}, "inhibitor_layers": {"W(110)": {"form": "a layer of C₆H₉ from hexyne, held by C–W bonds (hexyne → C₆H₉* + ½ H₂)", "molecules_in_the_cell": 5, "molecules_per_nm2": 3.4, "height_Å": 4.8, "bonds_to_the_face": {"C–W": {"for_each_molecule": 7.0, "mean_Å": 2.26}}, "share_of_the_face_hidden_from_above": 0.96, "widest_opening_from_above_Å": 1.0, "widest_opening_with_one_missing_Å": 3.5, "energy_of_adding_the_first_eV": {"r²SCAN+rVV10": -4.07, "rev-vdW-DF2": -3.72, "optB88-vdW": -3.58, "spread": "0.49 eV (12%)"}, "loss_by_H₂O": {"equation": "C₆H₉* + H₂O → hexyne + OH*", "doubts": ["Some of these results are doubtful; see the notes after them."], "top_eV": {"rev-vdW-DF2": -0.11, "optB88-vdW": -0.09}, "note": "In r²SCAN+rVV10 its top is crossed far faster than this, and the rate is set by the escape of what leaves.", "reaction_energy_with_the_by_product_adsorbed_eV": {"rev-vdW-DF2": -1.01, "optB88-vdW": -1.09}, "reaction_energy_with_the_by_product_in_the_gas_eV": {"r²SCAN+rVV10": 2.38, "rev-vdW-DF2": 2.11, "optB88-vdW": 1.95, "spread": "0.43 eV (18%)"}, "vibrations": "calculated", "log10_rate_per_molecule_per_second": {"rev-vdW-DF2": [-16.5, -11.5, -8.2], "optB88-vdW": [-15.2, -10.1, -7.0]}, "notes_on_the_results": {"doubts": ["The layer is crowded, in that its weakest molecule gains 1.1 eV less than a lone one in r²SCAN+rVV10. Any one molecule's loss can relieve that, so a fast loss may only thin the layer."]}}}, "SiO₂": {"form": "a layer of C₆H₁₁ from hexyne, held by C–O bonds, in place of some of the face's H (hexyne + H* → C₆H₁₁*)", "doubts": ["Some of these results are doubtful; see the notes after them."], "molecules_in_the_cell": 5, "molecules_per_nm2": 3.4, "height_Å": 4.4, "bonds_to_the_face": {"C–O": {"for_each_molecule": 1.0, "mean_Å": 1.39}}, "share_of_the_face_hidden_from_above": 0.94, "widest_opening_from_above_Å": 1.2, "widest_opening_with_one_missing_Å": 4.1, "face's_protons_left_in_the_cell": {"O–H": 1}, "energy_of_adding_the_first_eV": {"r²SCAN+rVV10": -1.68, "rev-vdW-DF2": -1.61, "optB88-vdW": -1.79, "HSE06-D3(BJ)": -1.78, "ωB97M-V": -1.64, "spread": "0.18 eV (11%)"}, "notes_on_the_results": {"doubts": ["By r²SCAN+rVV10 this form wouldn't be taken up in 100 s at 100 Pa and then stay for a second, between 100 and 300 °C, so the layer may not form.", "The layer with a hole lies 0.3 eV above the best packing of as many molecules, and one of its face's atoms is 1.6 Å from its place on the clean face. So the hole may be more reactive than a site that was never filled."]}}}, "precursor_on_a_full_layer": {"W(110)": {"cell": "1.48 nm², with 159 atoms in the slab and its layer, 2×2 k-points and a cutoff of 510 eV", "not_searched": ["No attack on the inhibitor was searched, since none of the usual sorts suits it and this precursor.", "The clean face's reaction HfCp(NMe₂)₃ → Hf(NMe₂)₃* + C₅H₅* wasn't searched here."], "whole_molecule": {"shortest_distances_Å": {"its Hf to an inhibitor's H": 3.39}, "height_of_its_Hf_above_the_undisturbed_layer's_highest_heavy_atom_Å": 3.5, "bader_charge_of_the_bound_molecule_e": 0.02, "binding_energy_eV": {"r²SCAN+rVV10": -0.83, "rev-vdW-DF2": -0.71, "optB88-vdW": -1.0, "spread": "0.29 eV (35%)"}, "vibrations": "estimated", "desorption": {"log10_prefactor_per_second_at_250_C": 19.1, "log10_rate_constant_per_second": {"r²SCAN+rVV10": [10.6, 12.2, "at once"], "rev-vdW-DF2": [12.0, "at once", "at once"], "optB88-vdW": [8.5, 10.6, 11.9], "spread": [3.5, null, null]}}}, "fastest_reaction_by_r²SCAN+rVV10_at_250_C": {"equation": "HfCp(NMe₂)₃ → C₁₁H₂₂HfN₃* + H*, by C–H scission", "doubts": ["Some of these results are doubtful; see the notes after them."], "sort": "scission of one of its C–H bonds", "lengths_at_its_top_Å": {"C–H, parting": 1.9}, "barrier_eV": {"r²SCAN+rVV10": 2.66, "rev-vdW-DF2": 2.77, "optB88-vdW": 2.84, "spread": "0.18 eV (7%)"}, "top_eV": {"r²SCAN+rVV10": 1.83, "rev-vdW-DF2": 2.06, "optB88-vdW": 1.84, "spread": "0.23 eV (13%)"}, "vibrations": "estimated", "log10_prefactor_per_second_at_250_C": 10.6, "notes_on_the_results": {"doubts": ["Its product has a HfC₁₁H₂₂N₃ with no bond to the face or the layer. Whether that would stay wasn't calculated."]}}, "log10_rate_of_the_fastest_reaction_per_site_per_second": {"r²SCAN+rVV10": [-24.9, -21.1, -18.4], "rev-vdW-DF2": [-27.6, -23.2, -20.3], "optB88-vdW": [-25.0, -21.2, -18.5], "spread": [2.7, 2.1, 1.9]}}, "SiO₂": "It wasn't calculated, since this layer isn't shown to stay at any of these temperatures, by any of the methods."}, "precursor_on_a_layer_with_one_molecule_missing": {"W(110)": {"cell": "1.48 nm², with 144 atoms in the slab and its layer, 2×2 k-points and a cutoff of 510 eV", "not_searched": ["No further reaction was searched, since in the learned potential the precursor reacts freely with the face itself."], "whole_molecule": {"shortest_distances_Å": {"its C to the face's W": 2.19}, "height_of_its_Hf_above_the_undisturbed_layer's_highest_heavy_atom_Å": 0.2, "bader_charge_of_the_bound_molecule_e": -0.95, "binding_energy_eV": {"r²SCAN+rVV10": -1.42, "rev-vdW-DF2": -1.03, "optB88-vdW": -1.12, "spread": "0.39 eV (27%)"}, "vibrations": "estimated", "desorption": {"log10_prefactor_per_second_at_250_C": 22.3, "log10_rate_constant_per_second": {"r²SCAN+rVV10": [4.6, 8.0, 10.3], "rev-vdW-DF2": [9.1, 11.7, "at once"], "optB88-vdW": [8.1, 10.8, 12.7], "spread": [4.5, 3.7, null]}}}, "fastest_reaction_by_r²SCAN+rVV10_at_250_C": {"equation": "HfCp(NMe₂)₃ → C₁₁H₂₂HfN₃* + H*, by C–H scission", "doubts": ["Some of these results are doubtful; see the notes after them."], "sort": "scission of one of its C–H bonds", "lengths_at_its_top_Å": {"C–H, parting": 1.64}, "barrier_eV": {"r²SCAN+rVV10": 1.15, "rev-vdW-DF2": 1.13, "optB88-vdW": 1.16, "spread": "0.03 eV (3%)"}, "top_eV": {"r²SCAN+rVV10": -0.26, "rev-vdW-DF2": 0.1, "optB88-vdW": 0.04, "spread": "0.36 eV (138%)"}, "reaction_energy_eV": {"r²SCAN+rVV10": -0.84, "rev-vdW-DF2": -0.37, "optB88-vdW": -0.4, "spread": "0.47 eV (56%)"}, "vibrations": "estimated", "log10_prefactor_per_second_at_250_C": 13.4, "notes_on_the_results": {"doubts": ["By r²SCAN+rVV10 at 250 °C its H could return within a second, so its rate holds only if that H is carried off."]}}, "log10_rate_of_the_fastest_reaction_per_site_per_second": {"r²SCAN+rVV10": [-0.4, -1.2, -1.8], "rev-vdW-DF2": [-4.6, -4.7, -4.7], "optB88-vdW": [-3.9, -4.1, -4.2], "spread": [4.2, 3.5, 2.9]}}, "SiO₂": "It wasn't calculated, since this layer isn't shown to stay at any of these temperatures, by any of the methods."}, "comparison": {"about": "These are calculated steps on ideal slabs, and no forecast of whether or where a film grows, even where the methods agree. A rule that we built on such steps called 22 of 50 published cases of selective deposition rightly (44%), where always saying “no selectivity” gets 25. What follows comes from the same states as the rates above. The precursor's uptake is how often an empty site gains it for at least a second. Where the bound molecule stays that long, every collision is assumed to count, less any that a calculated saddle before that state turns back. Otherwise it's the collisions times the chance of its likeliest reaction that leaves its central atom there. It has a range where a product can fall back or carry that atom off, or where the whole molecule, if it ignored its neighbours, would fill most sites but leaves within a second, as the further step that uses that state up takes a second or no time. Where r²SCAN+rVV10 has a by-product leave within that second, its calculated exit is the further step, and gives no range. By our own criterion the inhibitor stays where a lone molecule takes the layer's form within 100 s at 100 Pa, and then can't return to the gas within a second. A form that loses an H to a metal, or an acidic one to a bare metallic nitride's N or a metal's adsorbed O (whose hop to the metal is assumed), stays instead unless it's over 0.2 eV uphill in free energy, with that H adsorbed or gone as H₂ at 0.1 Pa, and always where we lack the H's energy. The layer is then taken to be complete, unless heat removes one of its molecules, or takes one over the top of a scission on a metal (other than a β hydrogen's), within a second, which may only thin it, and the precursor then has no rate. Nor has it where a form that wouldn't last crosses such a top, or loses one of two fragments other than H, sooner than it returns to the gas. Otherwise, where no form stays the surface is taken to be clean, though a few molecules may still break there, and where only another form does, whose layer wasn't calculated, the precursor has no rate. A layer is full by our own cut-off on what a further molecule gains, and a missing molecule's site is as it was before the inhibitor came. Further bonds, cross-links and reactions of a molecule's leftover ligands are left out, and only a few sorts of loss were searched. A form that has given off a by-product is assumed not to return, though on a hydroxylated oxide it might, by taking a neighbouring OH's proton.", "the_inhibitor's_fate": {"W(110)": {"note": "These leave out its decomposition, which has no calculated rate.", "r²SCAN+rVV10": ["stays unless it decomposes", "stays unless it decomposes", "stays unless it decomposes"], "rev-vdW-DF2": ["stays unless it decomposes", "stays unless it decomposes", "stays unless it decomposes"], "optB88-vdW": ["stays unless it decomposes", "stays unless it decomposes", "stays unless it decomposes"]}, "SiO₂": {"r²SCAN+rVV10": ["reacts too slowly to stay", "reacts too slowly to stay", "reacts too slowly to stay"], "rev-vdW-DF2": ["reacts too slowly to stay", "reacts too slowly to stay", "reacts too slowly to stay"], "optB88-vdW": ["reacts too slowly to stay", "reacts too slowly to stay", "reacts too slowly to stay"], "HSE06-D3(BJ)": ["reacts too slowly to stay", "reacts too slowly to stay", "reacts too slowly to stay"], "ωB97M-V": ["reacts too slowly to stay", "reacts too slowly to stay", "reacts too slowly to stay"]}}, "log10_of_the_precursor's_uptake_on_W(110)_over_that_on_SiO₂": {"without the inhibitor": {"r²SCAN+rVV10": [0.0, 0.0, 0.0], "rev-vdW-DF2": [0.0, 0.0, 0.0], "optB88-vdW": [0.0, 0.0, 0.0], "spread": [0.0, 0.0, 0.0]}}, "at_250_C": {"the inhibitor": "By r²SCAN+rVV10, on W(110) the inhibitor stays unless it decomposes, and on SiO₂ it reacts too slowly to stay. On W(110) no rate is given for the layer's loss by heat.", "without the inhibitor": "By r²SCAN+rVV10, on W(110) the precursor binds by 4.5 eV and stays, and is assumed to be taken up at every collision, which is an upper limit, as any barrier on its way in is left out. On W(110) its bound state already has a bond far longer than in the gas, and so is partly reacted. On SiO₂ the precursor is taken up by reacting (O–H* + HfCp(NMe₂)₃ → O–Hf(C₅H₅)(NMe₂)₂* + HNMe₂), at about 10^4 s⁻¹. Its calculated uptake is within tenfold on the two by all 3 methods. It's over 1 s⁻¹ on both by all 3 methods."}}, "run_times": {"about": "Measured hours of all the calculations that this pair draws on, most of which other records share. A card is a GPU.", "programs": ["dft", "dft", "PET-MAD-S 1.6.0", "dft-python", "simple-dftd3 1.7"], "r²SCAN+rVV10": {"core_hours": 1324.68, "card_hours": 0.39}, "rev-vdW-DF2": {"core_hours": 111.31}, "optB88-vdW": {"core_hours": 111.47}, "HSE06-D3(BJ)": {"core_hours": 2.66, "card_hours": 0.16}, "ωB97M-V": {"core_hours": 17.11, "card_hours": 0.32}, "searches, and other runs": {"core_hours": 405.52, "card_hours": 0.23}}}